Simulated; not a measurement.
{"formula": "ZrRhCu", "space_group": "Cmcm", "property": "electric field gradients and quadrupole couplings", "method": {"name": "r²SCAN", "program": "dft", "known_error": "In our tests on 74 crystals, 83 quadrupole couplings of various elements lay typically 10% from the measured ones, and within 25% four times in five, though small ones can be far off."}, "notes": ["The gradients are for atoms at rest. Vzz is the tensor's principal value of largest size. A coupling is the size of eQVzz/h, for the isotope's tabulated quadrupole moment Q (Stone, IAEA, INDC(NDS)-0833, 2021)."], "caution": "Some of these results are doubtful; see the notes after them.", "values": {"sites": {"Zr": {"Vzz_1e21_V_per_m2": 4.65, "asymmetry": 0.22, "isotope": "91Zr", "quadrupole_coupling_size_MHz": 19.8, "highest_NQR_line_MHz": 5.88}, "Rh": {"Vzz_1e21_V_per_m2": -5.15, "asymmetry": 0.25}, "Cu": {"Vzz_1e21_V_per_m2": 4.82, "asymmetry": 0.04, "Vzz_axis": "at 60° to its shortest bond (to Cu)", "isotope": "63Cu", "quadrupole_coupling_size_MHz": 25.7, "highest_NQR_line_MHz": 12.8}}}, "structure": {"cell": {"a": 4.198, "b": 9.048, "c": 5.087}, "sites": [["Zr", "4c", 0, 0.2921, 0.25], ["Rh", "4c", 0, 0.6015, 0.25], ["Cu", "4a", 0, 0, 0]], "relaxed_in": "r²SCAN", "starting_structure": "a calculated one from the Alexandria database"}, "ground_state": {"method": "r²SCAN", "program": "dft", "energy_above_hull_meV_per_atom": 10, "magnetic_order": "none"}, "notes_on_the_results": {"notes": ["Among the atoms of Cu, Vzz lies along 2 different directions.", "By Löwdin's projections, Cu's d orbitals hold 9.72 electrons, and dxy + dx²−y² − (dxz + dyz)/2 − dz² is −0.03, with z along the axis of Vzz. These counts move charge from anions to cations, so they compare only between sites with like neighbours, and to about 0.03 electron. A positive imbalance makes Vzz more positive, but uneven p orbitals, which aren't counted, often outweigh it.", "At Zr and Rh, a coarser mesh of k-points may change the gradient by up to a quarter, or by 0.04 × 10²¹ V/m² where it is small."]}, "run_times": {"this_property": ["r²SCAN single point with electric field gradients (6 atoms, 3,888 k-points): 20 s on 16 vCPUs (AMD EPYC).", "r²SCAN single point with electric field gradients (6 atoms, 1,920 k-points): 31 s on 4 vCPUs (AMD EPYC).", "r²SCAN single point (6 atoms, 960 k-points): 24 s on 4 vCPUs (AMD EPYC).", "Together these used 9.0 vCPU-minutes."]}}